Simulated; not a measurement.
{"conductor": "Mo (bcc)", "boundary": "Σ3 (110) twist boundary", "disorientation_deg": 60.0, "guest": "Si", "series": ["The resistance that guests add to the Σ3 (110) twist boundary of Mo (bcc)", "The resistance that Si adds to conductors' grain boundaries"], "method": "Landauer transmission at zero bias between two semi-infinite perfect crystals, from plane-wave PAW DFT in our DFT code, in r²SCAN, PBEsol and LAK (the meta-GGA of Lebeda, Aschebrock and Kümmel), all on one structure. The junction's potential comes from a slab of 69 atoms, with about 15 Å or more of each crystal, k-points that span 38 Å or more, a Gaussian smearing of 0.1 eV and no search for lower electronic states. Each crystal's potential comes from a bulk run of its own. The plane waves fade out smoothly around 450 eV in r²SCAN, 300 eV in PBEsol and 570 eV in LAK. The conductance per area, G, is averaged over the electrons' energies at 300 K, with the atoms at rest, and is summed over 1,554 inequivalent k-points in r²SCAN, which the program refined. With G₁ and G₂ the perfect crystals' ballistic conductances, the specific resistance is 1/G − (1/G₁ + 1/G₂)/2, a formula that takes the arriving electrons' directions to be randomised. 1 fΩ m² is 10⁻¹⁵ Ω m². Those sizes and methods are of the cell with 4.75 guests per nm². The clean boundary has the same cutoffs, in its own repeat.", "structure_found_by": "The clean boundary is flat, ordered and at 0 K. 2,604 trials on interatomic potentials, ranked by the learned potential PET-MAD, proposed its forms. r²SCAN relaxed the best in a periodic bicrystal, whose boundaries are about 15 Å apart, and this is the lowest that ended soundly, or the simplest that ties with it. It was then set between two perfect crystals at r²SCAN's lattice, which were held at the offset of that bicrystal's grains, and r²SCAN relaxed the 20 Å between them again, in a slab with about 7 Å or more of each. At 1.19 guests per nm², a learned potential proposed the guest's sites, r²SCAN relaxed 7 of them, and the lowest sound one was taken. Each denser cell starts from that site in a smaller repeat, with no new search, so it needn't be the lowest form at its coverage, and whether it would form wasn't calculated. Every cell was relaxed as a bicrystal with guests at one of its two boundaries, whose grains could part and slide, and then between perfect crystals as the clean one was. The guests are an ordered array, and not a random one. The dilute guest had no moment over 0.1 μB, so no cell has spin.", "tests": "On 15 ordered grain boundaries in 11 conductors, 25 Å of each crystal in the slab changed the resistance by at most 0.5%. Relaxing a region about 10 Å thicker around each of those boundaries changed its resistance by at most 2%. As a second code, SIESTA with TBtrans repeated 200 of our smaller ordered boundaries in PBEsol, on the same structures and by the same formula. Of those, 95 had a guest, and 183 were drawn at random. It gave no result on 2 more. Our DFT code's whole resistance differed from SIESTA's by a median 1.3%, and by at most 20%. In seven null tests, in which the guest was the host's own atom in a shaken supercell, the resistance came within 1.5% of the clean boundary's, and our margin for a real change is twice that. Without the refined run, what the guests add in the main method moved by a median 0.2% of the clean boundary's resistance, and by at most 3%, in 51 cells of 19 cases. A null test at copper's coherent twin was then 3.6% off, so without that run the margin is 7% at a boundary that reflects under a tenth.", "lab_check": "We found no usable measurement of what a known amount of an impurity adds to a boundary's resistance. On elemental metals' clean boundaries this method missed its lab check, as in earlier studies, since real polycrystals resisted up to several times as much.", "the_dilute_site": {"about": "In r²SCAN, PBEsol and RPBE, on r²SCAN's structures, scaled to each method's lattice, at a fixed length and at 0 K. A negative energy favours the boundary over the guest's lowest site in the bulk. In 20 tests, twice the area moved such an energy by about 0.04 eV on average (3 to 6% of the mean size), and by 0.2 eV at most. The lab check above isn't of these energies.", "sort": "in place of Mo", "distance_from_the_boundary's_plane_A": 1.24, "segregation_energy_eV": {"r²SCAN": -0.13, "PBEsol": -0.11, "RPBE": -0.13}}, "by_coverage": [{"guests_per_nm2": 1.19, "guests'_spacing_along_their_rows_and_between_those_A": [9.5, 8.9], "doubts": ["Some of these results are doubtful; see the notes after them."], "results": {"r²SCAN": {"specific_resistance_fOhm_m2": 0.883, "conductance_per_fOhm_m2": 0.5723, "perfect_crystal's_ballistic_conductance_per_fOhm_m2": 1.16, "percent_of_channels_reflected": 50.5, "percent_that_must_reflect_for_want_of_a_channel_at_the_same_wavevector_of_this_cell": 7.0, "program's_estimate_of_the_k_sum's_error_in_the_conductance_percent": 0.7}, "PBEsol": {"specific_resistance_fOhm_m2": 0.847, "conductance_per_fOhm_m2": 0.5944, "perfect_crystal's_ballistic_conductance_per_fOhm_m2": 1.2, "percent_of_channels_reflected": 50.3, "percent_that_must_reflect_for_want_of_a_channel_at_the_same_wavevector_of_this_cell": 6.0, "program's_estimate_of_the_k_sum's_error_in_the_conductance_percent": 0.7}, "LAK": {"specific_resistance_fOhm_m2": 0.93, "conductance_per_fOhm_m2": 0.5467, "perfect_crystal's_ballistic_conductance_per_fOhm_m2": 1.11, "percent_of_channels_reflected": 50.8, "percent_that_must_reflect_for_want_of_a_channel_at_the_same_wavevector_of_this_cell": 7.0, "program's_estimate_of_the_k_sum's_error_in_the_conductance_percent": 0.8}}, "clean_boundary's_specific_resistance_fOhm_m2": {"r²SCAN": 0.76, "PBEsol": 0.741, "LAK": 0.792}, "added_resistance_fOhm_m2": {"r²SCAN": 0.123, "PBEsol": 0.106, "LAK": 0.138}, "added_as_percent_of_the_clean": {"r²SCAN": 16, "PBEsol": 14, "LAK": 17}, "agreement": "All 3 methods with a value have it raise the resistance, by 14% to 17%.", "in_r²SCAN": {"guest's_neighbours_within_1.25_times_its_shortest_bonds_A": {"Mo": [2.67, 2.67, 2.68, 2.68, 2.71, 2.72, 2.8, 2.84, 3.0, 3.09, 3.1, 3.11, 3.14]}, "widening_over_the_clean_boundary_A": -0.03, "grains'_slide_from_the_start_A": 0.1, "largest_change_in_a_distance_under_3.5_A_from_the_start_A": 0.07, "guest's_Bader_charge_e": -0.57}, "notes_on_the_results": {"doubts": ["In r²SCAN and PBEsol and LAK this cell or the clean one lacks the second, refined self-consistent run, so their difference is less sure."]}}, {"guests_per_nm2": 2.37, "guests'_spacing_along_their_rows_and_between_those_A": [5.5, 7.7], "doubts": ["Some of these results are doubtful; see the notes after them."], "results": {"r²SCAN": {"specific_resistance_fOhm_m2": 0.95, "conductance_per_fOhm_m2": 0.551, "perfect_crystal's_ballistic_conductance_per_fOhm_m2": 1.16, "percent_of_channels_reflected": 52.4, "percent_that_must_reflect_for_want_of_a_channel_at_the_same_wavevector_of_this_cell": 8.0, "program's_estimate_of_the_k_sum's_error_in_the_conductance_percent": 0.7}, "PBEsol": {"specific_resistance_fOhm_m2": 0.908, "conductance_per_fOhm_m2": 0.5736, "perfect_crystal's_ballistic_conductance_per_fOhm_m2": 1.2, "percent_of_channels_reflected": 52.1, "percent_that_must_reflect_for_want_of_a_channel_at_the_same_wavevector_of_this_cell": 8.0, "program's_estimate_of_the_k_sum's_error_in_the_conductance_percent": 0.7}, "LAK": {"specific_resistance_fOhm_m2": 1.0, "conductance_per_fOhm_m2": 0.5256, "perfect_crystal's_ballistic_conductance_per_fOhm_m2": 1.11, "percent_of_channels_reflected": 52.7, "percent_that_must_reflect_for_want_of_a_channel_at_the_same_wavevector_of_this_cell": 9.0, "program's_estimate_of_the_k_sum's_error_in_the_conductance_percent": 0.7}}, "clean_boundary's_specific_resistance_fOhm_m2": {"r²SCAN": 0.76, "PBEsol": 0.741, "LAK": 0.792}, "added_resistance_fOhm_m2": {"r²SCAN": 0.19, "PBEsol": 0.167, "LAK": 0.212}, "added_as_percent_of_the_clean": {"r²SCAN": 25, "PBEsol": 23, "LAK": 27}, "agreement": "All 3 methods with a value have it raise the resistance, by 23% to 27%.", "in_r²SCAN": {"guest's_neighbours_within_1.25_times_its_shortest_bonds_A": {"Mo": [2.67, 2.67, 2.68, 2.68, 2.72, 2.73, 2.81, 2.83, 2.99, 3.07, 3.11, 3.11, 3.12]}, "widening_over_the_clean_boundary_A": -0.05, "grains'_slide_from_the_start_A": 0.11, "largest_change_in_a_distance_under_3.5_A_from_the_start_A": 0.09, "guest's_Bader_charge_e": -0.58}, "notes_on_the_results": {"doubts": ["In r²SCAN and PBEsol and LAK this cell or the clean one lacks the second, refined self-consistent run, so their difference is less sure."]}}, {"guests_per_nm2": 4.75, "guests'_spacing_along_their_rows_and_between_those_A": [2.7, 7.7], "doubts": ["Some of these results are doubtful; see the notes after them."], "results": {"r²SCAN": {"specific_resistance_fOhm_m2": 1.06, "conductance_per_fOhm_m2": 0.5205, "perfect_crystal's_ballistic_conductance_per_fOhm_m2": 1.16, "percent_of_channels_reflected": 55.0, "percent_that_must_reflect_for_want_of_a_channel_at_the_same_wavevector_of_this_cell": 11.0, "program's_estimate_of_the_k_sum's_error_in_the_conductance_percent": 0.6}, "PBEsol": {"specific_resistance_fOhm_m2": 1.01, "conductance_per_fOhm_m2": 0.5434, "perfect_crystal's_ballistic_conductance_per_fOhm_m2": 1.2, "percent_of_channels_reflected": 54.7, "percent_that_must_reflect_for_want_of_a_channel_at_the_same_wavevector_of_this_cell": 11.0, "program's_estimate_of_the_k_sum's_error_in_the_conductance_percent": 0.7}, "LAK": {"specific_resistance_fOhm_m2": 1.12, "conductance_per_fOhm_m2": 0.4956, "perfect_crystal's_ballistic_conductance_per_fOhm_m2": 1.11, "percent_of_channels_reflected": 55.4, "percent_that_must_reflect_for_want_of_a_channel_at_the_same_wavevector_of_this_cell": 11.0, "program's_estimate_of_the_k_sum's_error_in_the_conductance_percent": 0.7}}, "clean_boundary's_specific_resistance_fOhm_m2": {"r²SCAN": 0.76, "PBEsol": 0.741, "LAK": 0.792}, "added_resistance_fOhm_m2": {"r²SCAN": 0.297, "PBEsol": 0.265, "LAK": 0.326}, "added_as_percent_of_the_clean": {"r²SCAN": 39, "PBEsol": 36, "LAK": 41}, "agreement": "All 3 methods with a value have it raise the resistance, by 36% to 41%.", "in_r²SCAN": {"guest's_neighbours_within_1.25_times_its_shortest_bonds_A": {"Mo": [2.61, 2.66, 2.68, 2.69, 2.7, 2.73, 2.93, 2.95, 3.19], "Si": [2.73, 2.73]}, "widening_over_the_clean_boundary_A": -0.11, "grains'_slide_from_the_start_A": 0.12, "largest_change_in_a_distance_under_3.5_A_from_the_start_A": 0.19, "guest's_Bader_charge_e": -0.47}, "notes_on_the_results": {"doubts": ["In r²SCAN and PBEsol and LAK this cell or the clean one lacks the second, refined self-consistent run, so their difference is less sure."]}}], "the_boundary": {"about": "In r²SCAN, for the clean boundary in the periodic bicrystal. A bond joins atoms within 3.8 Å. An atom is disturbed if its neighbours lie, as a root mean square, over a tenth of the shortest bond from their places in either grain.", "lattice_constants_A": [3.151, 3.151, 3.151], "energy_J_m2": 0.673, "excess_volume_A3_per_A2": 0.07, "repeat's_area_A2": 21.1, "the_boundary's_plane_is": "no mirror or glide plane", "disturbed_atoms_per_nm2": 28.5, "net_bonds_missing_per_nm2": 0.0, "shortest_distances_A": {"bicrystal": {"Mo–Mo": 2.7}, "bulk": {"Mo–Mo": 2.73}}}, "structure_at_4.75_guests_per_nm2": {"guest's_place_among_the_atoms_between_counted_from_0": 12, "repeat_in_the_plane_A": [[7.7178, 0.0, 0.0], [0.0, 2.7287, 0.0]], "lower_crystal": {"fills_the_heights_below_A": 3.389, "vectors_A": [[0.0, -2.7287, 0.0], [2.5726, 0.9096, 0.0], [-1.2863, 0.9096, 2.2279]], "atoms_A": [["Mo", 5.145, 0.464, 6.731]]}, "atoms_between_A": [["Mo", 6.432, 2.285, 4.507], ["Mo", 1.286, 0.461, 4.502], ["Mo", 3.861, 1.375, 4.502], ["Mo", 2.576, 2.286, 6.73], ["Mo", 5.144, 0.463, 6.733], ["Mo", 0.0, 1.376, 6.734], ["Mo", 6.425, 2.284, 8.945], ["Mo", 1.293, 0.457, 8.953], ["Mo", 3.862, 1.384, 8.975], ["Mo", -0.009, 1.343, 11.143], ["Mo", 2.567, 2.302, 11.165], ["Mo", 5.149, 0.491, 11.215], ["Si", 6.438, 2.094, 13.295], ["Mo", 1.203, 0.498, 13.335], ["Mo", 3.827, 1.425, 13.395], ["Mo", 7.697, 1.456, 15.575], ["Mo", 5.146, 2.347, 15.605], ["Mo", 2.573, 0.509, 15.662], ["Mo", 1.271, 2.346, 17.83], ["Mo", 3.856, 1.42, 17.837], ["Mo", 6.418, 0.521, 17.84], ["Mo", 7.707, 1.427, 20.05], ["Mo", 5.136, 2.345, 20.054], ["Mo", 2.562, 0.519, 20.058], ["Mo", 1.276, 2.343, 22.289], ["Mo", 3.85, 1.43, 22.288], ["Mo", 6.424, 0.522, 22.285]], "upper_crystal": {"fills_the_heights_above_A": 23.401, "vectors_A": [[2.5726, -0.9096, 0.0], [0.0, 2.7287, 0.0], [-1.2863, -0.9096, 2.2279]], "atoms_A": [["Mo", 2.563, 0.523, 20.059]]}}, "run_times": ["r²SCAN relaxation between two leads, in our DFT code, 2 runs (45 atoms): 91 to 135 s each on 16 vCPUs (AMD EPYC).", "r²SCAN relaxation of a bicrystal and its third vector, in our DFT code, 4 runs (78 to 156 atoms): 87 to 231 s each on 32 vCPUs (AMD EPYC, AMD EPYC 9755, Intel Xeon).", "r²SCAN relaxation between two leads, in our DFT code, 2 runs (90 to 180 atoms): 170 to 537 s each on 32 vCPUs (AMD EPYC, AMD EPYC 9755).", "r²SCAN transmission in our DFT code, in which at least one calculation stopped for want of memory (276 atoms): 1,622 s on 32 vCPUs (Intel Xeon).", "r²SCAN transmission in our DFT code (276 atoms): 616 s on one H100.", "PBEsol transmission in our DFT code, 2 runs (138 to 276 atoms): 2,016 to 7,557 s each on 32 vCPUs (AMD EPYC).", "LAK transmission in our DFT code, in which at least one calculation stopped for want of memory: 332 s on 32 vCPUs (AMD EPYC 9755).", "LAK transmission in our DFT code (276 atoms): 785 s on one H100.", "r²SCAN transmission in our DFT code, 2 runs (69 atoms): 2,242 to 2,559 s each on 16 vCPUs (Intel Xeon, Intel Xeon 6975P-C).", "PBEsol transmission in our DFT code, 2 runs (69 atoms): 1,307 to 2,488 s each on 16 vCPUs (AMD EPYC, Intel Xeon).", "LAK transmission in our DFT code, 2 runs (69 atoms): 3,972 to 5,008 s each on 16 vCPUs (AMD EPYC 9755, Intel Xeon).", "r²SCAN transmission in our DFT code (138 atoms): 5,055 s on 32 vCPUs (AMD EPYC 9755).", "LAK transmission in our DFT code (138 atoms): 3,026 s on 32 vCPUs (AMD EPYC).", "r²SCAN relaxation of a bicrystal and its third vector, in our DFT code, 2 runs (39 atoms): 41 to 109 s each on 16 vCPUs (AMD EPYC, Intel Xeon)."]}